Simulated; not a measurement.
{"property": "hyperfine couplings of a paramagnetic defect, as ESR and ENDOR would see them", "host": "quartz-type GeO₂", "formula": "GeO2", "defect": "a vacancy of Ge next to an interstitial H", "symbol": "v_Ge–H_i", "charge": 0, "spin_S": "1/2", "method": "Every coupling is calculated by DFT, and not measured, in the plane-wave PAW program VASP 6.6.1 (a patched build), with the tensors as in Szász, Hornos, Marsman and Gali (Phys. Rev. B 88, 075202). Each is under its method's name: the screened hybrid HSE06; DD-PBE0, an unscreened hybrid with a share of 1/ε∞ = 0.339 of exact exchange (with ε∞ from r²SCAN in our DFT code); the meta-GGA r²SCAN; or the GGA PBEsol. With less exact exchange a trapped carrier tends to spread further. The cell has 126 sites, on r²SCAN's lattice from our DFT code, with the Γ point alone, a cutoff of 400 eV and the PAW files Ge_d_GW, H and O. The starting structure and the spin came from an earlier search over sites, shapes and spins, in r²SCAN and HSE06 in our DFT code. HSE06 relaxed it at that spin, aiming at forces under 0.05 eV/Å. Each method was then made self-consistent at that one structure and spin, from HSE06's orbitals. The contact term includes VASP's perturbative term for the core's polarisation at O, which VASP finds with a GGA's potential in every method. It leaves out the frozen core's polarisation at Ge. The calculation is scalar-relativistic, with no spin–orbit coupling, and so has no g shift and no orbital term. It has no vibrations either. Nuclear spins, moments and abundances are from EasySpin's table, after Stone (IAEA INDC(NDS)-0658 and 0650).", "lab_check": "For nuclei other than transition-metal guests' own, the method passed its check against 73 measured couplings of 45 centres: HSE06's median error in a coupling's size was 7%, with 65 within 30%. DD-PBE0's was 7%, r²SCAN's 10% and PBEsol's 19%. HSE06's median error in 16 measured quadrupole couplings' sizes was 8%, and 58 of 71 centres had the point group of their source's model. Signs weren't checked, and many of the measured values were read from abstracts or from others' tables. Another 8 measured centres have no finished calculation.", "known_error": "In tests in HSE06 on a few centres, the largest coupling of the atom with the most spin changed by up to 7% in a cell twice as large (5 centres, in SiC, AlN, Si₃N₄ and HfO₂), by up to 3% with a higher cutoff and finer grids (9 centres), and by under 1% when relaxed further (10). In the first two of those tests, weaker couplings changed by up to 11% and 6%. All of those were at the Γ point. For five more centres in smaller cells of InGaZnO₄, In₂O₃ and ZnO, three of them at a mean-value point, the higher cutoff and finer grids changed none by over 4%. In narrower gaps the spin reaches further, and the errors are larger: for Se⁺ in Si, in PBEsol, 512 sites on a mesh changed the nearest Si's coupling by about 20%, and a weaker one by over a factor of two. Each PAW file was tested on a few small radicals or free ions, against all-electron X2C in PySCF in the same functional, with the coupling's operator by our own code. Each isotope below has VASP's error in a for the worst test with s-like spin, and for the worst with pure p or d spin, whose a comes from polarisation alone, where there was such a test. Those errors are percentages of the all-electron HSE06 value, and a positive one lies on the side away from zero. With p or d spin, much of r²SCAN's and PBEsol's difference from HSE06 in a is this error in the core's treatment, so b and the atoms' spins compare the functionals more fairly. The field gradients weren't tested in that way. Quadrupole couplings of B, Zn, Ga, Ge and In may be somewhat off. Searching 61 defects again, with three times the random moves, found a lower state at 7 of their 183 stable charges (4%).", "definitions": "Couplings are for H = S·A·I, with the state's whole spin S, and include the sign of the isotope's magnetic moment. The isotropic part a is the contact term. The axial part b is half of the dipolar principal value of largest size, so an axial tensor has a + 2b along its axis and a − b across it. At g = 2, 28.0 MHz splits a line by 1 mT. Vzz is the electric field gradient's principal value of largest size, and η is |Vxx − Vyy|/|Vzz|. In the methods other than HSE06, b and Vzz are from the principal values whose axes lie nearest to HSE06's. An atom's spin is the net spin, in electrons, of all the space that is nearer to it than to any other atom, so a vacancy's is shared among its neighbours. The parts by angular momentum are those within its PAW sphere, which misses much of a diffuse orbital and can take in some of a neighbour's. Places are in Å from the defect's middle. They and the axes are in the Cartesian frame of the primitive cell below. A small v is a vacancy.", "structure_in_HSE06": {"in_words": "One O lies between the sites, with 1 O at 1.45 Å and 1 Ge at 1.81 Å. One H lies between the sites, with 1 O at 0.97 Å. A 4-fold site of Ge is empty, 1.27 Å from the O and 1.03 Å from the H. A 2-fold site of O is empty, 1.46 Å from the O and 2.16 Å from the H. The two empty sites are 1.74 Å apart. Those two atoms are 1.99 Å apart. A host's atom between the sites, with an empty site beside it, has sometimes just swung aside, with its bonds whole.", "atoms_as_element_x_y_z_spin": ["O -0.23 -0.22 0.89 0.00", "H 0.87 -0.23 -0.77 0.00", "O 1.83 -0.18 -0.83 0.00", "O -0.60 -1.60 1.13 0.01", "Ge -1.39 0.95 1.66 0.00", "O -0.80 -1.21 -1.81 0.96", "O -2.12 2.12 0.63 0.00", "Ge 2.54 -0.94 -2.21 0.00"]}, "spin_on_all_atoms_by_element": {"HSE06": {"Ge": -0.01, "H": 0.0, "O": 1.01}, "DD-PBE0": {"Ge": -0.01, "H": 0.0, "O": 1.01}, "r²SCAN": {"Ge": -0.01, "H": 0.0, "O": 1.01}, "PBEsol": {"Ge": -0.01, "H": 0.0, "O": 1.01}}, "isotopes": {"¹H": {"I": "1/2", "γ/2π_MHz/T": 42.577, "natural_abundance_percent": 99.9885, "tests_on_radicals": {"with s-like spin": {"all_electron_a_in_HSE06_MHz": 1440, "VASP's_error_percent": {"HSE06": 0, "r²SCAN": 1, "PBEsol": 0}}}}, "¹⁷O": {"I": "5/2", "γ/2π_MHz/T": -5.774, "Q_barn": -0.0256, "natural_abundance_percent": 0.038, "tests_on_radicals": {"with s-like spin": {"all_electron_a_in_HSE06_MHz": -275, "VASP's_error_percent": {"HSE06": 3, "r²SCAN": 15, "PBEsol": 6}}, "with pure p spin": {"all_electron_a_in_HSE06_MHz": -58.8, "VASP's_error_percent": {"HSE06": 5, "r²SCAN": 69, "PBEsol": 19}}, "VASP's_error_in_b_in_HSE06_percent": 2}}, "⁷³Ge": {"I": "9/2", "γ/2π_MHz/T": -1.49, "Q_barn": -0.19, "natural_abundance_percent": 7.73, "tests_on_radicals": {"with s-like spin": {"all_electron_a_in_HSE06_MHz": -209, "VASP's_error_percent": {"HSE06": -3, "r²SCAN": -4, "PBEsol": 0}}, "with pure p spin": {"all_electron_a_in_HSE06_MHz": -60.2, "VASP's_error_percent": {"HSE06": -12, "r²SCAN": -18, "PBEsol": 1}}, "VASP's_error_in_b_in_HSE06_percent": -1}}}, "about_the_shells": "No symmetry was imposed on the runs. The approximate point group has those of the crystal's operations that keep the nearby atoms within 0.07 Å (0.2 Å in a flexible network, if its bonds match), and the main spins and their couplings within 15%, in HSE06 or on a mesh if one was run. Spins and tensors are averaged over it, since the supercell and its k-point often have less symmetry than the defect. Where they split like nuclei by more than that, the group found is too low. A shell is the nuclei of one element that lie about as far from the defect's middle and whose principal values match within about 5% of the largest, by symmetry or by chance. Its values are their mean, and its place, neighbours and axis are those of one of them. Only the defect's own atoms, those with the most spin and the most strongly coupled are given, and none that lies nearly as close to the defect's image in the next cell. The values are for one frozen structure, whose spin can be gathered on fewer atoms than ESR finds. A real centre that hops or tunnels between like distortions shows their average, and one on another of the host's sites may differ.", "approximate_point_group": "C1", "shells": [{"nucleus": "¹H", "count": 1, "role": "the defect's own", "place_Å": "0.87 -0.23 -0.77", "from_the_nearest_atom_with_the_most_spin_Å": 2.2, "neighbours": "1 O at 0.97 Å", "spin_on_each_atom": {"HSE06": -0.001, "DD-PBE0": -0.001, "r²SCAN": -0.001, "PBEsol": -0.001}, "isotropic_a_MHz": {"HSE06": 0.34, "DD-PBE0": 0.43, "r²SCAN": 0.52, "PBEsol": 0.03}, "axial_b_MHz": {"HSE06": 6.03, "DD-PBE0": 6.08, "r²SCAN": 5.93, "PBEsol": 4.8}, "principal_values_in_HSE06_MHz": [12.4, -6.25, -5.14], "axis_of_b_in_HSE06": "0.76 0.46 0.45"}, {"nucleus": "¹⁷O", "count": 1, "role": "the defect's own", "place_Å": "-0.23 -0.22 0.89", "from_the_nearest_atom_with_the_most_spin_Å": 2.93, "neighbours": "1 O at 1.45 Å and 1 Ge at 1.81 Å", "spin_on_each_atom": {"HSE06": 0.001, "DD-PBE0": 0.001, "r²SCAN": 0.0, "PBEsol": 0.033}, "isotropic_a_MHz": {"HSE06": -0.29, "DD-PBE0": -0.49, "r²SCAN": -0.15, "PBEsol": -0.6}, "core's_part_of_a_in_HSE06_MHz": 0.04, "axial_b_MHz": {"HSE06": -0.55, "DD-PBE0": -0.59, "r²SCAN": -0.51, "PBEsol": -6.14}, "principal_values_in_HSE06_MHz": [-1.38, 0.33, 0.17], "axis_of_b_in_HSE06": "0.24 0.31 0.92", "quadrupole_coupling_eQVzz/h_MHz": {"HSE06": -18.2, "DD-PBE0": -18.4, "r²SCAN": -18.1, "PBEsol": -17.4}, "η_in_HSE06": 0.6}, {"nucleus": "¹⁷O", "count": 1, "role": "the one with the most spin in HSE06", "place_Å": "-0.80 -1.21 -1.81", "neighbours": "1 Ge at 1.78 Å", "spin_on_each_atom": {"HSE06": 0.96, "DD-PBE0": 0.97, "r²SCAN": 0.94, "PBEsol": 0.801}, "spin_in_its_sphere_in_HSE06": {"s": 0.012, "p": 0.747}, "isotropic_a_MHz": {"HSE06": -38.5, "DD-PBE0": -45.0, "r²SCAN": -95.9}, "core's_part_of_a_in_HSE06_MHz": 118, "axial_b_MHz": {"HSE06": -138, "DD-PBE0": -139, "r²SCAN": -137, "PBEsol": -114}, "principal_values_in_HSE06_MHz": [-315, 102, 98.2], "axis_of_b_in_HSE06": "-0.23 -0.31 0.92", "quadrupole_coupling_eQVzz/h_MHz": {"HSE06": -14.8, "DD-PBE0": -15.0, "r²SCAN": -14.5, "PBEsol": -11.4}, "η_in_HSE06": 0.83}, {"nucleus": "⁷³Ge", "count": 1, "place_Å": "-2.52 -1.00 -2.24", "from_the_nearest_atom_with_the_most_spin_Å": 1.78, "neighbours": "4 O at 1.73 to 1.78 Å", "spin_on_each_atom": {"HSE06": -0.007, "DD-PBE0": -0.007, "r²SCAN": -0.009, "PBEsol": -0.007}, "spin_in_its_sphere_in_HSE06": {"s": -0.007, "p": -0.014, "d": 0.007}, "isotropic_a_MHz": {"HSE06": 24.4, "DD-PBE0": 24.9, "r²SCAN": 24.8, "PBEsol": 23.9}, "axial_b_MHz": {"HSE06": 0.48, "DD-PBE0": 0.56, "r²SCAN": 0.51, "PBEsol": 0.29}, "principal_values_in_HSE06_MHz": [25.4, 24.3, 23.7], "axis_of_b_in_HSE06": "0.93 0.06 0.37", "quadrupole_coupling_eQVzz/h_MHz": {"HSE06": -9.39, "DD-PBE0": -9.45, "r²SCAN": -8.92, "PBEsol": -9.88}, "η_in_HSE06": 0.05}, {"nucleus": "¹⁷O", "count": 1, "place_Å": "-0.15 -1.57 -4.61", "from_the_nearest_atom_with_the_most_spin_Å": 2.9, "neighbours": "2 Ge at 1.74 to 1.75 Å", "spin_on_each_atom": {"HSE06": 0.013, "DD-PBE0": 0.011, "r²SCAN": 0.019, "PBEsol": 0.018}, "spin_in_its_sphere_in_HSE06": {"s": 0.001, "p": 0.011}, "isotropic_a_MHz": {"HSE06": -8.05, "DD-PBE0": -7.88, "r²SCAN": -10.9, "PBEsol": -5.12}, "core's_part_of_a_in_HSE06_MHz": 1.72, "axial_b_MHz": {"HSE06": -2.53, "DD-PBE0": -2.22, "r²SCAN": -3.59, "PBEsol": -3.14}, "principal_values_in_HSE06_MHz": [-13.1, -5.54, -5.52], "axis_of_b_in_HSE06": "-0.25 0.34 0.91", "quadrupole_coupling_eQVzz/h_MHz": {"HSE06": -7.55, "DD-PBE0": -7.6, "r²SCAN": -7.23, "PBEsol": -7.29}, "η_in_HSE06": 0.6}], "agreement_between_methods": {"about": "Each is against HSE06. The overlap is 1 − Σ|s − s′|/Σ(|s| + |s′|) over all atoms, and is 1 where their spins are the same. The counts and the mean are over the shells above that have a principal value of 5 MHz or more in HSE06, and the mean is of the changes' sizes, in the principal value whose axis lies nearest to that of HSE06's largest.", "DD-PBE0": {"overlap_of_the_atoms'_spins": 0.99, "shells_with_the_same_sign_of_a": "4 of 4", "same_strongest_shell": true, "mean_change_in_the_largest_principal_value_percent": 3}, "r²SCAN": {"overlap_of_the_atoms'_spins": 0.98, "shells_with_the_same_sign_of_a": "4 of 4", "same_strongest_shell": true, "mean_change_in_the_largest_principal_value_percent": 14}, "PBEsol": {"overlap_of_the_atoms'_spins": 0.84, "shells_with_the_same_sign_of_a": "4 of 4", "same_strongest_shell": true, "mean_change_in_the_largest_principal_value_percent": 15}}, "host_crystal": {"space_group": "P3_121", "primitive_cell_Å": ["4.9873 0.0000 0.0000", "-2.4936 4.3191 0.0000", "0.0000 0.0000 5.6746"], "supercell_matrix": [[0, 1, -2], [2, -1, 0], [-3, -2, 0]], "nearest_image_Å": 12.4}, "run_times": ["a rough start in PBEsol or PBEsol+U, an HSE06 relaxation, and the couplings in HSE06 and then in the three other methods, in VASP (126 atoms): 24,627 s on 16 vCPUs (Intel Xeon)."]}